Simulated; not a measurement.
{"formula": "KCdScCl6", "space_group": "P-31c", "property": "relaxed structure and formation energy", "method": {"name": "r²SCAN+rVV10", "program": "dft"}, "notes": ["A learned potential took the relaxation's first steps, and DFT finished it. No distortion of lower symmetry was looked for, except any that an order of spins or orbitals brings, so the crystal may be unstable against one.", "The hull is built from a list of measured and predicted phases of these elements, in the same method. Most of those were relaxed by a learned potential and then loosely by DFT, which in a few left the potential's cell as it was.", "In our tests the cohesive energies of 22 transition metals missed by 0.4 eV per atom on average, and a compound carries its elements' errors in proportion.", "The formation energy is relative to bcc K, hcp Cd, hcp Sc (ferromagnetic in r²SCAN+rVV10, unlike the real metal; the moments lower that metal by about 40 meV per Sc atom) and Cl₂ molecules.", "Our list of phases has no other structure of this formula, so none was compared.", "The gap of a halide in r²SCAN+rVV10 is typically 25 to 35% too narrow, by our tests."], "structure": {"cell": {"a": 6.664, "c": 13.168}, "sites": [["K", "2b", 0, 0, 0], ["Cd", "2c", "1/3", "2/3", 0.25], ["Sc", "2d", "2/3", "1/3", 0.25], ["Cl", "12i", 0.0149, 0.3783, 0.6395]], "relaxed_in": "r²SCAN+rVV10", "before_relaxation": {"source": "a calculated one from the Alexandria database", "space_group": "P-31c", "cell": {"a": 6.765, "c": 13.757}, "sites": [["K", "2b", 0, 0, 0], ["Cd", "2c", "1/3", "2/3", 0.25], ["Sc", "2d", "2/3", "1/3", 0.25], ["Cl", "12i", 0.0169, 0.3817, 0.6433]]}}, "values": {"formation_energy_eV_per_atom": -2.115, "energy_above_hull_meV_per_atom": 10, "cohesive_energy_eV_per_atom": 3.71, "band_gap_eV": 4.21, "gap_is_direct": true, "least_direct_gap_eV": 4.21, "density_g_per_cm3": 2.68, "volume_Å3_per_atom": 28.13, "magnetic_order": "none", "dimensions_of_bonding": 3, "is_polar": false, "nearest_neighbours_Å": {"Sc–Cl": 2.5, "Cd–Cl": 2.63, "K–Cl": 3.08}, "neighbours": {"K": "6 Cl at 3.08 Å [KCl₆ octahedron]", "Cd": "6 Cl at 2.63 Å [CdCl₆ octahedron, angles 80 to 96°]", "Sc": "6 Cl at 2.50 Å [ScCl₆ octahedron, angles 85 to 96°]", "Cl": "1 Sc at 2.50 Å, 1 Cd at 2.63 Å (Sc–Cl–Cd 97°) and 1 K at 3.08 Å"}, "shortest_distances_of_other_pairs_Å": {"Cd–Sc": 3.85}, "lowest_mixture_of_other_formulas": [{"formula": "KCdCl3", "space_group": "Pnma", "share_of_atoms": 0.556, "formation_energy_eV_per_atom": -1.818, "structure_is_from": "the Materials Project"}, {"formula": "ScCl3", "space_group": "R-3", "share_of_atoms": 0.444, "formation_energy_eV_per_atom": -2.51, "structure_is_from": "the Materials Project"}], "energy_above_that_mixture_meV_per_atom": 10}, "notes_on_the_results": {"notes": ["Through its 6 Cl, Cd shares edges with 3 Sc. Through its 6 Cl, Sc shares edges with 3 Cd. That count leaves out K.", "The relaxed crystal is itself among the listed phases, one from Alexandria.", "No moments survive from a start with parallel spins.", "The band gap is direct, at Γ."], "on_the_method": {"known_error": "On compounds with a large volume per atom in our tests, it missed measured formation enthalpies by 0.06 eV per atom and volumes by 1.7% on average. Its competing phases and elements may have used any of our builds. Put on one zero, their energies agreed within 0.13 meV per atom in nine of ten, but about one magnetic run in fifty ended in another state."}}, "run_times": {"relaxation_and_ground_state": ["The learned potential PET-MAD, first guess at the structure, which DFT may not use (18 atoms): 11 s on 4 vCPUs (AMD EPYC).", "r²SCAN+rVV10 single point (18 atoms, 32 k-points, spin-polarised): 26 s on 4 vCPUs (AMD EPYC).", "r²SCAN+rVV10 single point (18 atoms, 108 k-points): 7 s on 16 vCPUs (AMD EPYC).", "r²SCAN+rVV10 relaxation (18 atoms, 32 k-points, 6 steps): 12 s on 16 vCPUs (AMD EPYC).", "r²SCAN+rVV10 single point with band energies, 2 runs (18 atoms, 32 k-points): 7 s (bands at 14 k-points) and 8 s (bands at 30 k-points) on 16 vCPUs (AMD EPYC).", "Together these used 12 vCPU-minutes."]}}